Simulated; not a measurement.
{"formula": "SrTcF6", "space_group": "R-3m", "property": "effective masses", "method": {"name": "r²SCAN without spin–orbit coupling or phonons, as the bare bands' conductivity masses, averaged over each edge's carriers at 300 K", "program": "The DFT code and BoltzTraP2 26.3.1"}, "notes": ["A carrier's mass is the harmonic mean over directions.", "The distance to the next band is the least at one k-point, among the states within 0.1 eV of the edge.", "A density-of-states mass is that of one band with both spins which would hold as many carriers.", "The moments are held in their order, which a real crystal may have lost at 300 K. Another order, even of nearly the same energy, can halve or double a heavy mass.", "Coordinates of k are in the reciprocal axes of the conventional cell.", "The remaining notes are on the crystal's structure and ground state.", "r²SCAN can choose the wrong magnetic order, or give one to a crystal that really has none."], "caution": "Some of these results are doubtful; see the notes after them.", "structure": {"cell": {"a": 7.225, "c": 7.112}, "sites": [["Sr", "3a", 0, 0, 0], ["Tc", "3b", 0, 0, 0.5], ["F", "18h", 0.1208, 0.8792, 0.6703]], "relaxed_in": "r²SCAN", "starting_structure": "a calculated one from the Alexandria database"}, "values": {"electron_mass_mₑ": 9.7, "electron_masses_by_direction_mₑ": {"in the ab plane": 9.5, "along c": 10}, "electron_density_of_states_mass_mₑ": 8.4, "effective_density_of_conduction_states_at_300_K_per_cm3": 6.2e+20, "conduction_bottom_at": "zone-boundary point k = (0.5, 0.5, 0)", "distance_to_the_next_conduction_band_of_its_spin_eV": 0.01, "distance_to_the_conduction_bottom_of_the_other_spin_eV": 1.43, "hole_mass_mₑ": 15, "hole_masses_by_direction_mₑ": {"in the ab plane": 12, "along c": 27}, "hole_density_of_states_mass_mₑ": 14, "effective_density_of_valence_states_at_300_K_per_cm3": 1.4e+21, "valence_top_at": "zone-boundary point k = (0.5, 0.5, 0)", "distance_to_the_next_valence_band_of_its_spin_eV": 0.0, "distance_to_the_valence_top_of_the_other_spin_eV": 2.2}, "ground_state": {"method": "r²SCAN", "program": "dft", "energy_above_hull_meV_per_atom": 7, "magnetic_order": "ferromagnetic", "kind_of_order_is_decided_in_this_method": false}, "notes_on_the_results": {"notes": ["The remaining notes are on the crystal's structure and ground state.", "The crystal's relaxation began in space group C2/m with 8 atoms in the primitive cell, and ended within 0.03 Å of the higher symmetry of space group R-3m.", "The crystal lies 7 meV per atom above another structure of this formula, one built by analogy with a form of BaIrF₆, in space group R-3.", "The magnetic order is undecided, since the lowest states are too close to rank with confidence.", "The gap depends on the order: in r²SCAN and on the same k-points, another state, with opposed spins and no net moment, has a gap that is 0.20 eV wider.", "Without a U, the gap in r²SCAN of a compound with moments on an open d shell can be several times too narrow."], "on_the_method": {"known_error": "We have no test on magnets or on bands as narrow as its electrons' and holes', whose masses depend strongly on the functional, and whose real carriers often hop as small polarons."}}, "run_times": {"this_property": ["r²SCAN single point with band energies, 4 runs (8 atoms, 360 k-points, spin-polarised): from 8 s (bands at 152 k-points) to 17 s (bands at 320 k-points) on 16 vCPUs, summing to 53 s.", "BoltzTraP2, band interpolation and Boltzmann transport (8 atoms, 6 bands, 416 irreducible k-points): 8 s on 4 vCPUs (AMD EPYC).", "Together these used 15 vCPU-minutes."]}}